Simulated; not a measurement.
{"formula": "Sr4Fe2WMoO12", "space_group": "P-1", "property": "electric field gradients and quadrupole couplings", "method": {"name": "r²SCAN+U (U = 2.5 eV on Fe, 3 eV on W and 2.7 eV on Mo)", "program": "dft", "known_error": "In our tests on 74 crystals, none a known magnet or with a U, 83 quadrupole couplings lay typically 10% from the measured ones, but small ones can be far off, and in four salts with nearly degenerate d orbitals Fe's Mössbauer splittings were mostly 1.6 to 3 times too large."}, "notes": ["The gradients are for atoms at rest. Vzz is the tensor's principal value of largest size. A coupling is the size of eQVzz/h, for the isotope's tabulated quadrupole moment Q (Stone, IAEA, INDC(NDS)-0833, 2021). A site's number counts its element's sites in the structure's order.", "Spin–orbit coupling is left out, which can move the gradients at and beside W. In our tests it moved some heavy elements' by next to nothing, and Bi's in Bi₂Se₃ by over half.", "We haven't compared a gradient at W with measurement, so the known error doesn't cover it.", "The gradients are those of the magnetic state, whose order, uneven filling of the orbitals or slight distortion can give a site a gradient or an asymmetry that the structure's symmetry forbids. Where it makes a site's atoms differ, the largest is given. An NQR line leaves out the hyperfine field of that order, which would split it.", "The remaining notes are on the crystal's structure and ground state.", "The gap in r²SCAN+U may be too narrow, but a U on Mo or W can also open a gap in a crystal that is really a metal.", "r²SCAN+U can choose the wrong magnetic order, or give one to a crystal that really has none."], "caution": "Some of these results are doubtful; see the notes after them.", "values": {"sites": {"Sr1": {"Vzz_1e21_V_per_m2": -2.08, "asymmetry": 0.94, "isotope": "87Sr", "quadrupole_coupling_size_MHz": 15.3, "highest_NQR_line_MHz": 2.36}, "Sr2": {"Vzz_1e21_V_per_m2": 2.76, "asymmetry": 0.98, "isotope": "87Sr", "quadrupole_coupling_size_MHz": 20.3, "highest_NQR_line_MHz": 3.11}, "Fe": {"Vzz_1e21_V_per_m2": -1.54, "asymmetry": 0.67}, "W": {"Vzz_1e21_V_per_m2": 4.64, "asymmetry": 0.8}, "Mo": {"Vzz_1e21_V_per_m2": -9.74, "asymmetry": 0.39, "isotope": "95Mo", "quadrupole_coupling_size_MHz": 5.18, "highest_NQR_line_MHz": 1.51}, "O1": {"Vzz_1e21_V_per_m2": 3.6, "asymmetry": 0.72, "Vzz_axis": "along its bonds to Fe and Mo", "isotope": "17O", "quadrupole_coupling_size_MHz": 2.23, "highest_NQR_line_MHz": 0.618}, "O2": {"Vzz_1e21_V_per_m2": 2.93, "asymmetry": 0.33, "Vzz_axis": "along its bonds to Fe and W", "isotope": "17O", "quadrupole_coupling_size_MHz": 1.81, "highest_NQR_line_MHz": 0.532}, "O3": {"Vzz_1e21_V_per_m2": 2.58, "asymmetry": 0.05, "Vzz_axis": "towards a neighbouring Fe", "isotope": "17O", "quadrupole_coupling_size_MHz": 1.6, "highest_NQR_line_MHz": 0.479}, "O4": {"Vzz_1e21_V_per_m2": 4.39, "asymmetry": 0.08, "Vzz_axis": "along its bonds to Fe and Mo", "isotope": "17O", "quadrupole_coupling_size_MHz": 2.72, "highest_NQR_line_MHz": 0.813}, "O5": {"Vzz_1e21_V_per_m2": 2.97, "asymmetry": 0.05, "Vzz_axis": "along its bonds to Fe and W", "isotope": "17O", "quadrupole_coupling_size_MHz": 1.84, "highest_NQR_line_MHz": 0.552}, "O6": {"Vzz_1e21_V_per_m2": 3.44, "asymmetry": 0.59, "Vzz_axis": "along its bonds to Fe and Mo", "isotope": "17O", "quadrupole_coupling_size_MHz": 2.13, "highest_NQR_line_MHz": 0.602}}}, "structure": {"cell": {"a": 5.577, "b": 5.627, "c": 9.659, "alpha": 89.69, "beta": 73.44, "gamma": 60.22}, "sites": [["Sr", "2i", 0.2462, 0.3732, 0.1329], ["Sr", "2i", 0.2526, 0.8708, 0.6183], ["Fe", "2i", 0.494, 0.7553, 0.2572], ["W", "1a", 0, 0, 0], ["Mo", "1g", 0, 0.5, 0.5], ["O", "2i", 0.2436, 0.326, 0.628], ["O", "2i", 0.2444, 0.8263, 0.119], ["O", "2i", 0.2129, 0.655, 0.8678], ["O", "2i", 0.22, 0.1288, 0.361], ["O", "2i", 0.2678, 0.1097, 0.8936], ["O", "2i", 0.2885, 0.5931, 0.3829]], "relaxed_in": "r²SCAN+U (U = 2.5 eV on Fe, 3 eV on W and 2.7 eV on Mo)", "starting_structure": "a calculated one from the Materials Project"}, "ground_state": {"method": "r²SCAN+U", "program": "dft", "energy_above_hull_meV_per_atom": 1, "magnetic_order": "antiferromagnetic"}, "notes_on_the_results": {"notes": ["By Löwdin's projections, O1's p orbital along the axis of Vzz holds 1.63 electrons, and the two across it 1.71 each on average; O4's p orbital along the axis of Vzz holds 1.62 electrons, and the two across it 1.72 each on average; O6's p orbital along the axis of Vzz holds 1.63 electrons, and the two across it 1.70 each on average. These counts move charge from anions to cations, so they compare only between sites with like neighbours, and to about 0.03 electron. In our tests an imbalance of under 0.2 electron followed the gradient poorly.", "Where the asymmetry is near 1, Vzz's sign and axis say little.", "The remaining notes are on the crystal's structure and ground state.", "The electrons with a U may settle in several states, and this is the lowest that a search found in this cell."]}, "run_times": {"this_property": ["r²SCAN+U single point with electric field gradients (40 atoms, 84 k-points, spin-polarised): 2.1 min on 16 vCPUs (AMD EPYC).", "r²SCAN+U single point (40 atoms, 84 k-points, spin-polarised): 2.9 min on 16 vCPUs (AMD EPYC).", "Together these used 80 vCPU-minutes."]}}